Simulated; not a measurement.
{"formula": "CuZnW2O8", "space_group": "P1", "property": "refractive index and optical absorption", "method": {"name": "r²SCAN by independent particles, moved to HSE06's gap, without excitons, local fields, phonons or spin–orbit coupling", "program": "dft", "known_error": "We have no test on magnets, and in our tests on 54 other crystals with direct gaps over 1.2 eV, it missed the refractive index measured below the gap by 3% on average."}, "notes": ["The onsets share the error of HSE06's gap. In our tests on nine magnetic oxides of copper, HSE06's gap was always wider than the measured one, by 1.4 eV on average.", "The remaining notes are on the crystal's structure and ground state.", "r²SCAN can choose the wrong magnetic order, or give one to a crystal that really has none."], "caution": "Some of these results are doubtful; see the notes after them.", "values": {"refractive_index_at_long_wavelengths": 2.17, "electronic_permittivity": 4.7, "refractive_index_at_589_nm": 2.22, "refractive_index_at_589_nm_by_polarisation": {"at 26° from c": 2.1, "at 32° from b": 2.26, "at 29° from a": 2.3}, "birefringence_at_long_wavelengths": 0.179, "birefringence_at_589_nm": 0.201, "abbe_number": 28, "onset_of_direct_absorption_at_1_per_μm_eV": 3.72, "onset_above_band_gap_eV": 0.12, "onset_of_direct_absorption_at_10_per_μm_eV": 3.81, "direct_absorption_at_589_nm_per_μm": 0, "efficiency_of_an_ideal_solar_cell_0.5_μm_thick_by_direct_absorption_percent": 0.4}, "structure": {"cell": {"a": 4.688, "b": 4.884, "c": 5.808, "alpha": 88.83, "beta": 85.09, "gamma": 88.15}, "sites": [["Cu", "1a", 0, 0, 0], ["Zn", "1a", 0.9919, 0.485, 0.6511], ["W", "1a", 0.4917, 0.5083, 0.1599], ["W", "1a", 0.5128, 0.0003, 0.5175], ["O", "1a", 0.2388, 0.149, 0.7252], ["O", "1a", 0.2492, 0.6704, 0.9769], ["O", "1a", 0.289, 0.6886, 0.4508], ["O", "1a", 0.2891, 0.2024, 0.2498], ["O", "1a", 0.7225, 0.3128, 0.4427], ["O", "1a", 0.7217, 0.8235, 0.2225], ["O", "1a", 0.7504, 0.8315, 0.6982], ["O", "1a", 0.7666, 0.3416, 0.9657]], "relaxed_in": "r²SCAN", "starting_structure": "a calculated one from the Materials Project"}, "ground_state": {"method": "r²SCAN", "program": "dft", "energy_above_hull_meV_per_atom": 8, "magnetic_order": "antiferromagnetic"}, "notes_on_the_results": {"notes": ["Every transition is moved up by 2.45 eV, which makes the least direct gap 3.72 eV, as in HSE06. The band gap in HSE06 is 3.60 eV, and without phonons nothing is absorbed between the two.", "The transition across r²SCAN's least direct gap is weak: its Kane energy 2|p|²/m is 0.01 eV, as a mean over polarisations. No transition at that point up to 3.0 eV higher has a mean Kane energy of 1 eV. But absorption is strong just above that gap, so the transition across the least direct gap doesn't describe the edge.", "The polarisations' onsets lie close together: their spread, from where one reaches 1 per μm to where all do, is 0.04 eV.", "Up to 11 eV, the mean ε₂, smoothed, has peaks of 0.41 at 3.8 eV, 1.1 at 4.3 eV and 7.3 at 7.2 eV.", "The shift exceeds the gap that it corrects, so the strength of the absorption near the edge is uncertain. Where that absorption is strong, the index is uncertain too, even at long wavelengths. In a magnet one shift for all transitions is crude, and those within an ion's own shell, which colour many such crystals, are missing. If p, d or f levels of W form a band edge, spin–orbit coupling mixes them, which can brighten a weak or forbidden transition, though not one that parity forbids.", "The remaining notes are on the crystal's structure and ground state.", "Without a U, the gap in r²SCAN of a compound with moments on an open d shell can be several times too narrow."]}, "run_times": {"this_property": ["HSE06 single point with band energies (24 atoms, 40 k-points, bands at 5 k-points, spin-polarised): 3.0 min on 16 vCPUs (AMD EPYC).", "r²SCAN single point with independent-particle optics, 2 runs (24 atoms, 144 k-points, spin-polarised): 97 s (1 k-point for the optics, 50 empty bands) and 37 min (82 empty bands) on 16 vCPUs (AMD EPYC).", "Together these used 11 vCPU-hours."]}}